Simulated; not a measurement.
{"formula": "C14H12B2F8N2O2", "space_group": "P2_1/c", "property": "orbital make-up of the electronic states", "method": {"name": "r²SCAN+rVV10, with Löwdin's projections of the states", "program": "our DFT code", "known_error": "In our tests on 61 crystals, our DFT code and VASP agreed within 0.05 eV on a centre and 1 point on a share nine times in ten, but another choice of orbitals often changes a share by 10 to 60% of itself, and typically moves a centre by 0.1 eV, or by 0.3 for an early metal's d and 0.7 for a metal's p."}, "notes": ["Our DFT code projects the states on free atoms' orbitals, made orthogonal by Löwdin's method, and our own script averages over energy, so counts and shares are approximate.", "A shell's centre is the mean energy of the middle 80% of its filled states, over all its element's atoms, and its marks are the means around their 10% and 90% points. Its count includes its share of the bonds, so a formally empty shell has one too.", "Energies are from the valence-band top, and states are counted down to −12 eV. A shell may have gaps between its marks, so its centre is a mean and needn't be a level. Weight in a distant band can pull a mark far out, and the centre too.", "The shares of the highest filled and the lowest empty state are means over any states that are degenerate with them. Those within 0.3 eV can differ, since a flatter band nearby can outweigh that state.", "The rest of the states lies in shells that aren't named, such as most elements' outer s, or in no orbital, as between the atoms.", "The remaining notes are on the crystal's structure and ground state.", "In a crystal of molecules, the gap in r²SCAN+rVV10 was typically 35 to 45% narrower than by G₀W₀ in our tests."], "caution": "Some of these results are doubtful; see the notes after them.", "values": {"filled_shells": {"C 2p": {"electrons_per_atom": 2.7, "centre_eV": -4.71, "lower_mark_eV": -9.3, "upper_mark_eV": -1.0}, "H 1s": {"electrons_per_atom": 0.7, "centre_eV": -5.06, "lower_mark_eV": -9.7, "upper_mark_eV": -2.8}, "B 2p": {"electrons_per_atom": 0.8, "centre_eV": -5.13, "lower_mark_eV": -5.6, "upper_mark_eV": -4.1}, "O 2p": {"electrons_per_atom": 4.5, "centre_eV": -2.79, "lower_mark_eV": -6.0, "upper_mark_eV": -0.1}, "N 2p": {"electrons_per_atom": 3.0, "centre_eV": -5.99, "lower_mark_eV": -11.3, "upper_mark_eV": -1.7}, "F 2p": {"electrons_per_atom": 5.6, "centre_eV": -2.89, "lower_mark_eV": -5.8, "upper_mark_eV": -1.3}}, "shares_within_0.3_eV_of_the_valence_band_top_percent": {"O 2p": 71, "C 2p": 22, "H 1s": 1, "F 2p": 1, "the rest": 5}, "shares_within_0.3_eV_of_the_conduction_band_bottom_percent": {"C 2p": 63, "O 2p": 27, "N 2p": 7, "F 2p": 1, "H 1s": 1, "the rest": 2}, "shares_of_the_highest_filled_state_percent": {"O 2p": 67, "C 2p": 26, "the rest": 6}, "shares_of_the_lowest_empty_state_percent": {"C 2p": 63, "O 2p": 27, "N 2p": 7, "F 2p": 1, "H 1s": 1, "the rest": 2}}, "structure": {"cell": {"a": 7.854, "b": 7.607, "c": 12.962, "beta": 100.28}, "sites": [["C", "4e", 0.0059, 0.1627, 0.0621], ["C", "4e", 0.0807, 0.6574, 0.5487], ["C", "4e", 0.0858, 0.5037, 0.6081], ["C", "4e", 0.1598, 0.6924, 0.0941], ["C", "4e", 0.1691, 0.5054, 0.7117], ["C", "4e", 0.2442, 0.6589, 0.7539], ["C", "4e", 0.3197, 0.5324, 0.2425], ["H", "4e", 0.1635, 0.5709, 0.051], ["H", "4e", 0.1773, 0.1106, 0.2604], ["H", "4e", 0.2212, 0.0468, 0.7696], ["H", "4e", 0.3117, 0.6685, 0.834], ["H", "4e", 0.4189, 0.5678, 0.3088], ["H", "4e", 0.3739, 0.4614, 0.1831], ["B", "4e", 0.368, 0.2372, 0.4596], ["O", "4e", 0.0123, 0.2041, 0.6147], ["N", "4e", 0.2379, 0.6943, 0.195], ["F", "4e", 0.2324, 0.1134, 0.4438], ["F", "4e", 0.2971, 0.0946, 0.9667], ["F", "4e", 0.481, 0.1987, 0.5529], ["F", "4e", 0.4545, 0.2315, 0.3742]], "relaxed_in": "r²SCAN+rVV10", "starting_structure": "a measured one from the Crystallography Open Database"}, "ground_state": {"method": "r²SCAN+rVV10", "program": "our DFT code", "energy_above_hull_meV_per_atom": 220, "magnetic_order": "none"}, "notes_on_the_results": {"notes": ["What a shell has below the lowest energy that is counted, as in the 2s bands of N, O and F, is left out, so its count can be short. That limit may run through a band here, so the marks and centres of N 2p may depend on it.", "The remaining notes are on the crystal's structure and ground state.", "The crystal's relaxation moved far from the starting structure.", "Its volume ends 8% smaller than in the measured structure from which it began. The calculation leaves out thermal and zero-point expansion."]}, "run_times": {"this_property": ["Our DFT code, r²SCAN+rVV10 single point with density of states (80 atoms, 48 k-points, 280-point k-mesh for the density of states): 8.7 min on 16 vCPUs (Intel Xeon)."]}}